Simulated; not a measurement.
{"formula": "FePt3", "space_group": "I4/mmm", "property": "orbital make-up of the electronic states", "method": {"name": "r²SCAN, with Löwdin's projections of the states", "program": "our DFT code", "known_error": "In our tests on 61 crystals, our DFT code and VASP agreed within 0.05 eV on a centre and 1 point on a share nine times in ten, but another choice of orbitals often changes a share by 10 to 60% of itself, and typically moves a centre by 0.1 eV, or by 0.3 for an early metal's d and 0.7 for a metal's p."}, "notes": ["Our DFT code projects the states on free atoms' orbitals, made orthogonal by Löwdin's method, and our own script averages over energy, so counts and shares are approximate.", "A shell's centre is the mean energy of the middle 80% of its filled states, over all its element's atoms, and its marks are the means around their 10% and 90% points. Its count includes its share of the bonds, so a formally empty shell has one too.", "Energies are from the Fermi level, and states are counted down to −12 eV. A shell may have gaps between its marks, so its centre is a mean and needn't be a level. Weight in a distant band can pull a mark far out, and the centre too.", "Densities of states are of both spins, and are converged to about 5%, except beside narrow peaks and in dips. Those at the Fermi level are averaged over about 0.1 eV, so beside a steep edge they take in its tail.", "The rest of the states lies in shells that aren't named, such as most elements' outer s, or in no orbital, as between the atoms. Most metals' empty p shells aren't projected on, so their neighbours' counts and shares take in part of that weight.", "These states are calculated without spin–orbit coupling, which would split Pt 5d.", "The remaining notes are on the crystal's structure and ground state.", "r²SCAN puts the magnetic metals Cr, Fe and Co too low in energy beside many of their compounds, so one that has been made can seem unstable, most of all where that element is among its competing phases.", "r²SCAN can give a metal moments that are too large, or that the real one lacks, and can choose the wrong order."], "values": {"filled_shells": {"Fe 3d": {"electrons_per_atom": 6.4, "centre_eV": -3.87, "lower_mark_eV": -5.9, "upper_mark_eV": -1.2}, "Pt 5d": {"electrons_per_atom": 9.0, "centre_eV": -3.53, "lower_mark_eV": -6.1, "upper_mark_eV": -0.9}}, "states_at_the_fermi_level_per_eV_per_atom": 0.78, "mean_states_per_eV_per_atom_in_ranges_from_the_fermi_level": {"−1.5 to 0 eV": 0.98, "−0.3 to 0 eV": 1.01, "0 to 0.3 eV": 0.65, "0 to 1.5 eV": 0.87}, "shares_at_the_fermi_level_percent": {"Pt 5d": 74, "Fe 3d": 15, "the rest": 11}, "states_at_the_fermi_level_per_eV_per_atom_of_its_element": {"Fe 3d": 0.47, "Pt 5d": 0.77}}, "structure": {"cell": {"a": 3.895, "c": 7.754}, "sites": [["Fe", "2a", 0, 0, 0], ["Pt", "2b", 0, 0, 0.5], ["Pt", "4d", 0, 0.5, 0.25]], "relaxed_in": "r²SCAN", "starting_structure": "a calculated one from the Alexandria database"}, "ground_state": {"method": "r²SCAN", "program": "our DFT code", "energy_above_hull_meV_per_atom": 47, "magnetic_order": "ferromagnetic"}, "notes_on_the_results": {"notes": ["Within 1.5 eV of the Fermi level the density of states, per eV and atom and averaged over about 0.1 eV, is highest (1.37) at +1.00 eV. It stays above half of that from +0.58 to +1.48 eV. Within 1.5 eV of the Fermi level it is lowest (0.63) at +0.25 eV.", "The remaining notes are on the crystal's structure and ground state.", "The crystal lies 47 meV per atom above another structure of this formula, a measured one (COD 9013737) in space group Pm-3m."]}, "run_times": {"this_property": ["Our DFT code, r²SCAN single point with density of states (4 atoms, 10×10×10 k-mesh, 19×19×19 k-mesh for the density of states, spin-polarised): 22 s on 16 vCPUs (AMD EPYC)."]}}